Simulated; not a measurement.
{"title": "Cl• breaking the Ge–Ge back bond of (*Ge)(*GeH)GeCl₂, on Ge(110), with one H on each top Ge atom (after 1 HCl)", "sort": "a radical's attack on a back bond", "process": "chemical etching, by neutral molecules or atoms in a vacuum, with no ions, light or solvent", "equation": "(*Ge)(*GeH)GeCl₂ + Cl(g) → (*GeH)GeCl₃ + *Ge•", "notation": "A star marks an atom that is bound to the rest of the solid, a dot a dangling bond, and (g) one molecule or atom in the gas.", "surface": "Ge(110), with one H on each top Ge atom. On the reacting Ge atom, Cl took the place of H. The surface had already been through (*Ge)(*GeH)₂GeCl + HCl(g) → (*Ge)(*GeH)GeCl₂ + *GeH₂. Each earlier step gave the lowest such product that a search found, whatever its barrier.", "molecules": ["Cl, chlorine atom"], "series": [{"series": "A radical breaks one of a surface atom's bonds (the etchant: Cl; the surface: Ge(110), with one H on each top Ge atom; the site: 1; the atom's end groups: Cl₂; the atom's bonds to the solid: 2; the atom that the radical attacks: the reacting one; the earlier steps: 1 × HCl; the kind of bond: one to the solid)", "what_changes": "the bond", "here": "to *Ge (a back bond)"}, {"series": "A radical breaks one of a surface atom's bonds (the etchant: Cl; the atom's end groups: Cl₂; the atom's bonds to the solid: 2; the atom that the radical attacks: the reacting one; the earlier steps: 1 × HCl; the kind of bond: one to the solid)", "what_changes": "the surface and its site, and where an atom has unlike bonds the one that breaks", "here": "Ge(110), with one H on each top Ge atom; site 1; (*Ge)(*GeH)GeCl₂; bond to *Ge (a back bond)"}, {"series": "A radical breaks one of a surface atom's bonds (the etchant: Cl; the surface: Ge(110), with one H on each top Ge atom; the site: 1; the atom's end groups at first: Cl; the atom that the radical attacks: the reacting one; the kind of bond: one to the solid; the earlier steps' gas: HCl)", "what_changes": "the number of earlier steps on that atom, and where an atom has unlike bonds the one that breaks", "here": "1, (*Ge)(*GeH)GeCl₂, bond to *Ge (a back bond)"}, {"series": "A radical breaks one of a surface atom's bonds (the etchant: X; the surface: Ge(110), with one H on each top Ge atom; the site: 1; the bond: to *Ge (a back bond); the atom's end groups: X₂; the atom's bonds to the solid: 2; the atom that the radical attacks: the reacting one; the earlier steps: 1 × HX)", "what_changes": "the halogen X", "here": "Cl"}], "method": {"slab": "The slab was cut from the bulk crystal, with 5 atomic layers and an H-capped back. The lowest layer and its H are held. For this record DFT relaxed all but the 24 held atoms of the slab's 86 (Ge₆₀H₂₄Cl₂), in a periodic cell of 12.00 by 11.31 Å at 90° (1.36 nm²) that is 27.5 Å high.", "dft": "Plane-wave PAW DFT, with a cutoff of 510 eV (around which the plane waves fade out), a 2×2 mesh of k-points shifted from Γ by 0.5 and 0.5 of a step, Gaussian smearing of 0.01 eV and a dipole correction. Each gas is one molecule in a box, at the same cutoff. Structures were converged on r²SCAN+rVV10's own forces, to 0.03 eV/Å unless a doubt says otherwise, by our optimiser, in which a learned potential only chooses the next point. Each energy is then a single point with a search for lower electronic states, magnetic ones included. The values in HSE06-D3(BJ), rev-vdW-DF2 and RPBE are such single points on r²SCAN+rVV10's structures, and not those methods' own minima or saddles. RPBE has no dispersion term, so can put a state that dispersion binds, as it does a large adsorbed molecule, far too high.", "search": "Paths were searched with the potential PET-MAD (PET-MAD-S 1.6, learned from r²SCAN without spin), with D3(BJ) added. From 1 choice of reacting atoms it relaxed 80 poses with the bonds half made, tried to climb from 1 of them to saddles, and drove the bonds from 26 other starts, and found 0 paths. The lowest paths, if any, were then tried in DFT. A lower path, or another reaction altogether, may exist. Any barrier between the gas and the path's start wasn't searched for in DFT. Beside those counts, a second search from 21 new starts, with another learned potential, offered DFT no further path. Paths that begin after some other reaction were refused. The lowest product was also sought by a second search, from new starts. Products with no other broken bond were also sought from every side of the bond. The searches for paths gave DFT none of this step. In a further try DFT led the etchant to the bond along 5 open lines, which PET-MAD had helped to choose. On a line, one of the etchant's atoms was held near points 0.2 Å apart while the rest relaxed roughly, and was then let go. Saddles were sought freely from the humps of any line that ended as asked. Of 5 starts, 4 gave the step's new bonds with no other change, and 1 took the etchant to another atom or bond. The path that is given came from that try.", "zero_point_terms": "They are harmonic, from the vibrations of 10 atoms at and around the reacting bonds, with all the others held.", "warnings": "The optimiser's points go through the program's interface for dynamics, which can warn of a trajectory's energy whenever the search jumps to an unrelated structure. A real change of electronic state at a given structure shows against its single point, and is then listed as a doubt."}, "known_errors": ["For five abstractions of H from silanes and germane by H or Br atoms in the gas, whose measured activation energies are 0.03 to 0.22 eV, r²SCAN+rVV10 and HSE06-D3(BJ) gave no barrier, and CCSD(T) on r²SCAN+rVV10's paths was 67% too low, so all missed our mark. The highest step of one atom's removal didn't predict the measured activation energies of eight whole etches of Si and SiO₂, and missed our mark. Three of those, all by halogens or their atoms, had a stage for which no path to a stable product was found, and the other five were off by 0.8 eV on average (about 80%).", "In a random 44 steps with a whole barrier, a harder search from another seed moved that by a mean 0.04 eV (3%), and lowered no highest saddle by over 0.05 eV, but in two it found only a barrier 0.3 or 0.5 eV (5 or 48%) higher. Of eight with a partial or stray path, it lowered one by 1.05 eV (75% of those barriers' mean). Of 11 with no barrier, it gave a saddle in one. ", "Energies are electronic ones, extrapolated to no smearing, with no zero-point, thermal or entropy terms and no spin–orbit coupling. They hold for this slab and coverage, and the slab's size wasn't varied for this case.", "A surface that earlier steps prepared may not be in its lowest form. ", "An earlier step can leave the site far uphill, by up to 4 eV on diamond and SiC and about 1 eV on H-ended (110) faces of Si and Ge. The next step can relieve that strain, which may then be half or more of its reaction energy."], "doubts": ["Semilocal DFT spreads an unpaired electron too widely, which usually lowers a radical's barriers, and can remove them.", "Spin–orbit coupling is left out. It lowers a free halogen atom more than a bound one, so energies from the gas are too low, slightly for Cl and most for I."], "reacting_bonds": {"mechanism_searched": "The radical binds to the reacting Ge atom, and the bond parts. An attack on the bond's other atom is another step.", "site_and_mechanism": "directly", "bonds_to_form": ["Ge49–Cl87"], "bonds_to_break": ["Ge49–Ge45"]}, "outcome": "No barrier was found along this path. DFT followed it to the reacted state. It starts 0.36 eV below the reactants apart, with the gas's nearest atom 3.7 Å from one of the surface's. The etchant was led in along one line, and was let go 2.6 Å from the atom at which it was aimed. From any point to a later one the energy rose by no more than 0.01 eV. A free etchant may well be drawn to another atom first.", "values": [{"quantity": "barrier from the path's start to its end", "definition": "No saddle was found, in r²SCAN+rVV10. The other methods didn't test that.", "eV": {"r²SCAN+rVV10": 0.0}}, {"quantity": "reaction energy", "definition": "The energy of the path's end less that of the reactants apart. It's negative where the step releases energy. The product is the minimum in which this path ends, and may not be the lowest.", "eV": {"r²SCAN+rVV10": -2.69, "HSE06-D3(BJ)": -2.56, "rev-vdW-DF2": -2.72, "RPBE": -2.81}, "agreement": "The slab's 3 methods with dispersion agree on the sign, and span 0.16 eV, or 6% of r²SCAN+rVV10's value. RPBE, without dispersion, has the same sign as r²SCAN+rVV10.", "zero_point_term_to_add_eV": {"r²SCAN+rVV10": 0.03}}], "notes": ["A separate search over sites and conformers found no product of this equation alone that lies more than 0.05 eV below this path's."], "states": {"about": "All of these are r²SCAN+rVV10's, unless a key names another method. An atom's number is its place in the cell, and a bonded neighbour is any atom within about 1.3 times the sum of the covalent radii, which at a saddle can be a mere contact. Energies count from the surface before the step, with any arriving gas far away. Stiff vibrations are the harmonic ones above 1300 cm⁻¹, of the atoms around the reacting bonds alone. Bader's charges are left out where their basins were doubtful, and on a slab with covalent bonds between like atoms, where their signs can mislead. Löwdin's are on another scale, and are too positive by the electrons that their orbitals miss, as their mean shows. Atoms' moments are Hirshfeld's. A slab's gap and edges are those of the whole thin slab at its k-points, surface states and underside included, so they aren't the material's own. Those points omit Γ, so they can overstate even the slab's gap, and serve only to compare states. The dipole is the whole cell's, and is positive where its positive end is on top.", "in_order": [{"state": "the surface before the step", "is": "a minimum", "lengths_Å": {"Ge49–Ge45": 2.54}, "stiff_vibrations_per_cm": [2058], "bonded_neighbours_Å": {"Ge45": "Ge37 2.45, Ge39 2.45, Ge28 2.52, Ge49 2.54", "Ge49": "Cl85 2.21, Cl84 2.23, Ge55 2.47, Ge45 2.54"}, "loewdin_charges_e": {"Ge45": 0.0, "Ge49": 0.52, "mean of all atoms": 0.03}, "gap_eV": {"r²SCAN+rVV10": 1.74, "HSE06-D3(BJ)": 2.14}, "band_edges_from_the_vacuum_eV": {"r²SCAN+rVV10": {"highest_filled": -5.36, "lowest_empty": -3.63}, "HSE06-D3(BJ)": {"highest_filled": -5.54, "lowest_empty": -3.4}}, "dipole_e_Å": -0.32}, {"state": "the arriving gas", "is": "an atom of Cl", "bonded_neighbours_Å": {"Cl87": "none"}, "loewdin_charges_e": {"Cl87": 0.01, "mean of all atoms": 0.01}, "moments_muB": {"molecule": 1.0, "Cl87": 1.0}}, {"state": "the path's start", "is": "no minimum, but the outer end of the line along which the etchant was led", "energy_eV": -0.36, "lengths_Å": {"Ge49–Cl87": 4.61, "Ge49–Ge45": 2.53}}, {"state": "the path's end", "is": "a minimum", "energy_eV": -2.69, "lengths_Å": {"Ge49–Cl87": 2.16, "Ge49–Ge45": 4.75}, "stiff_vibrations_per_cm": [2040], "bonded_neighbours_Å": {"Ge45": "Ge28 2.44, Ge37 2.44, Ge39 2.44", "Ge49": "Cl87 2.16, Cl84 2.17, Cl85 2.17, Ge55 2.45", "Cl87": "Ge49 2.16"}, "loewdin_charges_e": {"Ge45": 0.01, "Ge49": 0.78, "Cl87": -0.23, "mean of all atoms": 0.03}, "moments_muB": {"cell": 1.0, "Ge45": 0.49}, "gap_eV": {"r²SCAN+rVV10": 0.82, "HSE06-D3(BJ)": 1.16}, "dipole_e_Å": -0.48}]}, "structures": {"about": "Positions in Å of the reacting groups and the atoms that hold them, with the vacuum along +z. The minima and saddles are r²SCAN+rVV10's. The slab is periodic in its plane, so two bonded atoms may be printed a cell apart.", "the path's start": "Ge28 5.99 1.39 11.35; Ge37 3.94 -1.51 13.32; Ge39 8.00 -1.45 13.29; Ge45 5.94 -0.10 13.38; Ge49 5.52 1.04 15.60; Ge55 3.90 2.87 15.31; Cl84 4.19 -0.09 16.96; Cl85 7.12 0.95 17.10; Cl87 5.40 2.79 19.86", "the path's end": "Ge28 6.01 1.40 11.24; Ge37 4.00 -1.41 13.24; Ge39 7.98 -1.42 13.23; Ge45 5.99 0.00 13.24; Ge49 4.86 2.21 17.29; Ge55 3.60 3.06 15.37; Cl84 3.30 1.83 18.74; Cl85 5.88 0.30 17.11; Cl87 6.20 3.53 18.35"}, "run_times": ["r²SCAN+rVV10 relaxation, with the learned potential PET-MAD choosing the steps, 10 runs (84 to 87 atoms): 64 to 605 s each on 16 vCPUs (AMD EPYC, Intel Xeon).", "r²SCAN+rVV10 single point, with a search for lower electronic states, 12 runs (84 to 87 atoms): 164 to 573 s each on 16 vCPUs (AMD EPYC, AMD EPYC 9755, Intel Xeon, Intel Xeon 6975P-C).", "search for the lowest product with the learned potential PET-MAD and D3(BJ), 3 runs (86 to 87 atoms): 179 to 240 s each on 16 vCPUs (AMD EPYC).", "r²SCAN+rVV10 relaxation of a molecule in the DFT code, with the learned potential PET-MAD choosing the steps, 2 runs (1 to 2 atoms): 11 to 75 s each on 8 vCPUs (AMD EPYC).", "r²SCAN+rVV10 single point of a molecule in the DFT code, with a search for lower electronic states, 2 runs (1 to 2 atoms): 14 to 127 s each on 8 vCPUs (AMD EPYC).", "relaxations with the learned potential PET-MAD and D3(BJ) (86 atoms): 100 s on 8 vCPUs (AMD EPYC).", "search for the step's paths with the learned potential PET-MAD and D3(BJ), 2 runs (87 atoms): 2,209 to 2,340 s each on 16 vCPUs (AMD EPYC).", "starts for a second search with the learned potential PET-MAD and D3(BJ), 2 runs (87 atoms): 161 to 263 s each on 8 vCPUs (AMD EPYC).", "searches for saddles and their ends with a learned potential, and not DFT, 2 runs (87 atoms): 172 to 241 s each on one shared H100.", "rev-vdW-DF2 single point of a molecule in the DFT code, with a search for lower electronic states (1 atoms): 102 s on 8 vCPUs (AMD EPYC).", "RPBE single point of a molecule in the DFT code, with a search for lower electronic states (1 atoms): 35 s on 8 vCPUs (AMD EPYC).", "HSE06-D3(BJ) single point of a molecule in the DFT code, with a search for lower electronic states (1 atoms): 33 s on 8 vCPUs (AMD EPYC).", "rev-vdW-DF2 single point, with a search for lower electronic states, 5 runs (86 to 87 atoms): 122 to 275 s each on 16 vCPUs (AMD EPYC, AMD EPYC 9755, Intel Xeon).", "RPBE single point, with a search for lower electronic states, 5 runs (86 to 87 atoms): 73 to 261 s each on 16 vCPUs (AMD EPYC, AMD EPYC 9755, Intel Xeon, Intel Xeon 6975P-C).", "HSE06-D3(BJ) single point, with a search for lower electronic states, 5 runs (86 to 87 atoms): 22 to 26 s each on one H100.", "r²SCAN+rVV10 force constants by finite differences in the DFT code, 6 runs (86 to 87 atoms): 709 to 3,049 s each on 16 vCPUs (AMD EPYC, AMD EPYC 9755, Intel Xeon, Intel Xeon 6975P-C).", "r²SCAN+rVV10 force constants by finite differences in the DFT code (1 atoms): 80 s on 8 vCPUs (AMD EPYC).", "search for open lines to the bond with the learned potential PET-MAD and D3(BJ) (87 atoms): 676 s on 16 vCPUs (AMD EPYC).", "r²SCAN+rVV10 search for a direct attack in the DFT code, with the learned potential PET-MAD choosing the steps, 5 runs (87 atoms): 1,543 to 12,279 s each on 16 vCPUs (AMD EPYC, Intel Xeon).", "first guesses at the step's saddles with the learned potential PET-MAD and D3(BJ) (87 atoms): 133 s on 16 vCPUs (AMD EPYC).", "relaxations with a learned potential, and not DFT (87 atoms): 29 s on one shared H100.", "checks of the proposed structures with the learned potential PET-MAD and D3(BJ) (87 atoms): 17 s on 8 vCPUs (Intel Xeon).", "search for an intact product with the learned potential PET-MAD and D3(BJ) (87 atoms): 370 s on 16 vCPUs (AMD EPYC)."]}